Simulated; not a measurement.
{"formula": "Ag5SbS4", "space_group": "Cmc2_1", "property": "infrared spectrum", "method": {"name": "r²SCAN, from the harmonic vibrations at Γ and the Born charges", "program": "dft", "known_error": "In our tests of r²SCAN on 200 measured infrared and Raman lines of 41 crystals, half of the frequencies were within 1.6% and nine in ten within 7%, soft ones worst, but no intensity was compared with a measurement."}, "notes": ["By symmetry, the optical modes are 13A2, seen in Raman spectra alone; and 16A1 + 12B1 + 16B2, seen in both Raman and infrared spectra.", "Only a few kinds of bond are examined in naming a mode's motion, so it may also stretch others.", "The lines are at their harmonic, transverse frequencies. Stability away from Γ wasn't calculated. Intensities are areas, averaged over directions and for a mole of the formula as it's written. A relative one has the largest as 100, and is null where symmetry forbids the line. Brackets give the direction of the field that is absorbed. Only the main shares of the kinetic energy are given.", "The values leave out spin–orbit coupling.", "The remaining notes are on the crystal's structure and ground state.", "r²SCAN puts Cu's and Ag's filled d levels too high, so such a compound's gap is typically 0.6 to 1.1 eV too narrow, and can close."], "caution": "Some of these results are doubtful; see the notes after them.", "values": {"infrared_active_lines": 44, "strongest_line_cm-1": 207, "its_intensity_km_per_mol": 379, "total_intensity_km_per_mol": 2067, "highest_polar_longitudinal_frequency_cm-1": 345, "lines": [{"frequency_cm-1": 12, "symmetry": "A2", "relative_intensity": null, "raman_active": true, "kinetic_energy": "Ag 98%"}, {"frequency_cm-1": 13, "symmetry": "B1 (∥ a)", "relative_intensity": 0, "raman_active": true, "kinetic_energy": "Ag 97%"}, {"frequency_cm-1": 22, "symmetry": "B1 (∥ a)", "relative_intensity": 2, "raman_active": true, "kinetic_energy": "Ag 88%"}, {"frequency_cm-1": 26, "symmetry": "A2", "relative_intensity": null, "raman_active": true, "kinetic_energy": "Ag 93%"}, {"frequency_cm-1": 28, "symmetry": "B2 (∥ b)", "relative_intensity": 0, "raman_active": true, "kinetic_energy": "Ag 98%"}, {"frequency_cm-1": 31, "symmetry": "A1 (∥ c)", "relative_intensity": 2, "raman_active": true, "kinetic_energy": "Ag 85%"}, {"frequency_cm-1": 38, "symmetry": "A2", "relative_intensity": null, "raman_active": true, "kinetic_energy": "Ag 97%"}, {"frequency_cm-1": 38, "symmetry": "A1 (∥ c)", "relative_intensity": 0, "raman_active": true, "kinetic_energy": "Ag 93%"}, {"frequency_cm-1": 38, "symmetry": "A1 (∥ c)", "relative_intensity": 4, "raman_active": true, "kinetic_energy": "Ag 77%, Sb 15%"}, {"frequency_cm-1": 42, "symmetry": "A2", "relative_intensity": null, "raman_active": true, "kinetic_energy": "Ag 62%, Sb 28%"}, {"frequency_cm-1": 46, "symmetry": "B2 (∥ b)", "relative_intensity": 0, "raman_active": true, "kinetic_energy": "Ag 99%"}, {"frequency_cm-1": 48, "symmetry": "B1 (∥ a)", "relative_intensity": 0, "raman_active": true, "kinetic_energy": "Ag 82%"}, {"frequency_cm-1": 53, "symmetry": "B2 (∥ b)", "relative_intensity": 7, "raman_active": true, "kinetic_energy": "Ag 74%"}, {"frequency_cm-1": 55, "symmetry": "B1 (∥ a)", "relative_intensity": 0, "raman_active": true, "kinetic_energy": "Ag 93%"}, {"frequency_cm-1": 57, "symmetry": "B2 (∥ b)", "relative_intensity": 0, "raman_active": true, "kinetic_energy": "Ag 79%, S 17%"}, {"frequency_cm-1": 58, "symmetry": "A1 (∥ c)", "relative_intensity": 1, "raman_active": true, "kinetic_energy": "Ag 62%, Sb 30%"}, {"frequency_cm-1": 59, "symmetry": "A2", "relative_intensity": null, "raman_active": true, "kinetic_energy": "Ag 66%, Sb 18%, S 15%"}, {"frequency_cm-1": 62, "symmetry": "B1 (∥ a)", "relative_intensity": 0, "raman_active": true, "kinetic_energy": "Ag 66%, S 17%, Sb 17%"}, {"frequency_cm-1": 64, "symmetry": "A1 (∥ c)", "relative_intensity": 0, "raman_active": true, "kinetic_energy": "Ag 72%"}, {"frequency_cm-1": 65, "symmetry": "A2", "relative_intensity": null, "raman_active": true, "kinetic_energy": "Ag 99%"}, {"frequency_cm-1": 68, "symmetry": "B2 (∥ b)", "relative_intensity": 2, "raman_active": true, "kinetic_energy": "Ag 71%, Sb 23%"}, {"frequency_cm-1": 75, "symmetry": "A1 (∥ c)", "relative_intensity": 3, "raman_active": true, "kinetic_energy": "Ag 77%, S 19%"}, {"frequency_cm-1": 78, "symmetry": "B2 (∥ b)", "relative_intensity": 2, "raman_active": true, "kinetic_energy": "Ag 64%, Sb 29%"}, {"frequency_cm-1": 78, "symmetry": "B1 (∥ a)", "relative_intensity": 1, "raman_active": true, "kinetic_energy": "Ag 73%, Sb 15%"}, {"frequency_cm-1": 80, "symmetry": "A2", "relative_intensity": null, "raman_active": true, "kinetic_energy": "Ag 75%"}, {"frequency_cm-1": 87, "symmetry": "B2 (∥ b)", "relative_intensity": 1, "raman_active": true, "kinetic_energy": "Ag 44%, Sb 41%"}, {"frequency_cm-1": 91, "symmetry": "A1 (∥ c)", "relative_intensity": 0, "raman_active": true, "kinetic_energy": "Ag 57%, Sb 34%"}, {"frequency_cm-1": 95, "symmetry": "B1 (∥ a)", "relative_intensity": 21, "raman_active": true, "kinetic_energy": "Ag 77%, S 17%"}, {"frequency_cm-1": 102, "symmetry": "B2 (∥ b)", "relative_intensity": 1, "raman_active": true, "kinetic_energy": "Ag 84%"}, {"frequency_cm-1": 104, "symmetry": "A1 (∥ c)", "relative_intensity": 0, "raman_active": true, "kinetic_energy": "Ag 94%"}, {"frequency_cm-1": 107, "symmetry": "A2", "relative_intensity": null, "raman_active": true, "kinetic_energy": "Ag 70%, Sb 20%"}, {"frequency_cm-1": 110, "symmetry": "A1 (∥ c)", "relative_intensity": 0, "raman_active": true, "kinetic_energy": "Ag 54%, Sb 35%"}, {"frequency_cm-1": 117, "symmetry": "B2 (∥ b)", "relative_intensity": 0, "raman_active": true, "kinetic_energy": "Ag 55%, Sb 31%"}, {"frequency_cm-1": 152, "symmetry": "A2", "relative_intensity": null, "raman_active": true, "kinetic_energy": "S 93%", "motion": "stretches Ag–S"}, {"frequency_cm-1": 188, "symmetry": "A1 (∥ c)", "relative_intensity": 5, "raman_active": true, "kinetic_energy": "S 97%", "motion": "stretches Ag–S"}, {"frequency_cm-1": 195, "symmetry": "B1 (∥ a)", "relative_intensity": 83, "raman_active": true, "kinetic_energy": "S 70%, Ag 27%", "motion": "stretches Ag–S"}, {"frequency_cm-1": 200, "symmetry": "B1 (∥ a)", "relative_intensity": 23, "raman_active": true, "kinetic_energy": "S 88%", "motion": "stretches Ag–S"}, {"frequency_cm-1": 204, "symmetry": "A2", "relative_intensity": null, "raman_active": true, "kinetic_energy": "S 86%", "motion": "stretches Ag–S"}, {"frequency_cm-1": 207, "symmetry": "B2 (∥ b)", "relative_intensity": 100, "raman_active": true, "kinetic_energy": "S 72%, Ag 26%", "motion": "stretches Ag–S"}, {"frequency_cm-1": 208, "symmetry": "B1 (∥ a)", "relative_intensity": 0, "raman_active": true, "kinetic_energy": "S 84%, Ag 16%", "motion": "stretches Ag–S"}, {"frequency_cm-1": 210, "symmetry": "A1 (∥ c)", "relative_intensity": 74, "raman_active": true, "kinetic_energy": "S 77%, Ag 22%", "motion": "stretches Ag–S"}, {"frequency_cm-1": 223, "symmetry": "A2", "relative_intensity": null, "raman_active": true, "kinetic_energy": "S 91%", "motion": "stretches Ag–S"}, {"frequency_cm-1": 229, "symmetry": "B2 (∥ b)", "relative_intensity": 7, "raman_active": true, "kinetic_energy": "S 78%, Ag 20%", "motion": "stretches Ag–S"}, {"frequency_cm-1": 233, "symmetry": "A1 (∥ c)", "relative_intensity": 1, "raman_active": true, "kinetic_energy": "S 91%", "motion": "stretches Ag–S"}, {"frequency_cm-1": 240, "symmetry": "A1 (∥ c)", "relative_intensity": 20, "raman_active": true, "kinetic_energy": "S 85%", "motion": "stretches Ag–S"}, {"frequency_cm-1": 242, "symmetry": "B2 (∥ b)", "relative_intensity": 3, "raman_active": true, "kinetic_energy": "S 92%", "motion": "stretches Ag–S"}, {"frequency_cm-1": 244, "symmetry": "A1 (∥ c)", "relative_intensity": 5, "raman_active": true, "kinetic_energy": "S 77%", "motion": "stretches Ag–S"}, {"frequency_cm-1": 249, "symmetry": "B2 (∥ b)", "relative_intensity": 4, "raman_active": true, "kinetic_energy": "S 95%", "motion": "stretches Ag–S"}, {"frequency_cm-1": 256, "symmetry": "A2", "relative_intensity": null, "raman_active": true, "kinetic_energy": "S 87%", "motion": "stretches Ag–S"}, {"frequency_cm-1": 256, "symmetry": "B1 (∥ a)", "relative_intensity": 0, "raman_active": true, "kinetic_energy": "S 98%", "motion": "stretches Ag–S"}, {"frequency_cm-1": 261, "symmetry": "B2 (∥ b)", "relative_intensity": 6, "raman_active": true, "kinetic_energy": "S 87%", "motion": "stretches Ag–S"}, {"frequency_cm-1": 294, "symmetry": "B2 (∥ b)", "relative_intensity": 60, "raman_active": true, "kinetic_energy": "S 86%", "motion": "stretches Sb–S"}, {"frequency_cm-1": 295, "symmetry": "B1 (∥ a)", "relative_intensity": 74, "raman_active": true, "kinetic_energy": "S 81%, Sb 19%", "motion": "stretches Sb–S"}, {"frequency_cm-1": 298, "symmetry": "A1 (∥ c)", "relative_intensity": 4, "raman_active": true, "kinetic_energy": "S 86%", "motion": "stretches Sb–S and Ag–S"}, {"frequency_cm-1": 300, "symmetry": "A2", "relative_intensity": null, "raman_active": true, "kinetic_energy": "S 81%, Sb 19%", "motion": "stretches Sb–S"}, {"frequency_cm-1": 335, "symmetry": "A1 (∥ c)", "relative_intensity": 23, "raman_active": true, "kinetic_energy": "S 86%", "motion": "stretches Sb–S"}, {"frequency_cm-1": 345, "symmetry": "B2 (∥ b)", "relative_intensity": 0, "raman_active": true, "kinetic_energy": "S 88%", "motion": "stretches Sb–S"}]}, "structure": {"cell": {"a": 7.79, "b": 12.387, "c": 8.811}, "sites": [["Ag", "4a", 0, 0.1426, 0], ["Ag", "8b", 0.1927, 0.0592, 0.3485], ["Ag", "8b", 0.1845, 0.3776, 0.161], ["Sb", "4a", 0, 0.3267, 0.5645], ["S", "4a", 0, 0.0254, 0.6522], ["S", "4a", 0, 0.4843, 0.9713], ["S", "8b", 0.2318, 0.2659, 0.3974]], "relaxed_in": "r²SCAN", "starting_structure": "a measured one from the Crystallography Open Database"}, "ground_state": {"method": "r²SCAN", "program": "dft", "energy_above_hull_meV_per_atom": 8, "magnetic_order": "none"}, "notes_on_the_results": {"notes": ["The second strongest line, at 195 cm⁻¹, is 83% as strong as the strongest, so a small error could make them change places.", "The Born charges, as means over directions and each element's atoms, are 1.16 for Ag, 2.50 for Sb and −2.08 for S. A line's dipole needn't follow from the mean Born charges, since their principal values run from 0.56 to 1.50 for Ag, from 1.52 to 3.17 for Sb and from −2.90 to −1.33 for S.", "The lowest vibration at Γ, at 12 cm⁻¹, is too near zero to tell whether the crystal would distort.", "The stiffness against its softest strain is too small, or too uncertain, to tell whether the structure is mechanically stable."]}, "run_times": {"this_property": ["r²SCAN DFPT Γ-point phonons, permittivity and Born charges with their ground state (20 atoms, 60 k-points, further k-points of its own for the field's response): 5.0 min on 16 vCPUs (AMD EPYC).", "r²SCAN DFPT Γ-point phonons with their ground state (20 atoms, 240 k-points): 7.7 min on 16 vCPUs (AMD EPYC).", "Together these used 3.4 vCPU-hours."]}}